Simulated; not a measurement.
{"formula": "Hf2Ti3Fe2", "space_group": "C2/m", "property": "magnetocrystalline anisotropy and orbital moments", "method": {"name": "r²SCAN with spin–orbit coupling, in the projected form, by second variation, summed by tetrahedra", "program": "dft", "known_error": "On 20 ferromagnetic metals in our tests, given their measured structures and orders, it had the measured easy direction for 16 and the anisotropy constant within a factor of two for 10, but another order can reverse its sign. r²SCAN has no unique form for spins that can tilt. On 60 random magnets with small cells, in the DFT code but with smearing, older PAW data and coarser k-meshes, the spin–orbit part in its multicollinear form, which we trust less, differed from the projected form's by a median of 21%, and had the other sign for 6. In the projected form, second variation came within 10% of self-consistent runs for 56 of the 58 of those that had both."}, "notes": ["With so heavy an element, second variation can be a third off a self-consistent result.", "The anisotropy is for 0 K, and includes the dipolar energy. We haven't tested the orbital moments against measurements.", "An element's sites are numbered as they come in the structure.", "The remaining notes are on the crystal's structure and ground state.", "r²SCAN puts the magnetic metals Cr, Fe and Co too low in energy beside many of their compounds, so one that has been made can seem unstable, most of all where that element is among its competing phases.", "r²SCAN can give a metal moments that are too large, or that the real one lacks, and can choose the wrong order."], "structure": {"cell": {"a": 10.562, "b": 3.141, "c": 7.737, "beta": 114.92}, "sites": [["Hf", "4i", 0.3504, 0, 0.1937], ["Ti", "2a", 0, 0, 0], ["Ti", "4i", 0.1207, 0, 0.4388], ["Fe", "4i", 0.3336, 0, 0.7668]], "relaxed_in": "r²SCAN", "starting_structure": "a calculated one from the Alexandria database"}, "values": {"anisotropy_constant_MJ_per_m3": 0.18, "anisotropy_energy_meV_per_magnetic_atom": 0.065, "easy_axis": "[1 0 −0.02]", "hard_axis": "[0.32 0 1]", "direction_is_clear_of_the_k_point_error": true, "orbital_moments_μB": {"spins along [1 0 −0.02]": {"Hf": -0.001, "Ti2": -0.004, "Fe": 0.02}, "spins along b": {"Hf": -0.005, "Ti2": -0.009, "Fe": 0.022}}}, "ground_state": {"method": "r²SCAN", "program": "dft", "energy_above_hull_meV_per_atom": 99, "magnetic_order": "antiferromagnetic"}, "notes_on_the_results": {"notes": ["In the calculated order, spins are parallel out to 3.14 Å, and opposed in all of the Fe–Fe pairs at 3.83 Å and in all at 4.06 Å. The real crystal's pattern can be another.", "Spin–orbit coupling is added to the collinear state by second variation. In r²SCAN the spin moments within atomic spheres are Ti2 ±0.25, Fe ±1.19 μB.", "The easiest direction is [1 0 −0.02]. Spins along b cost 0.065 meV per magnetic atom more, and along [0.32 0 1], the hardest, 0.452. The barrier between the first two is K = 0.178 MJ/m³, to within about 0.050 from the k-points and how they are summed.", "In meV per magnetic atom, the energy along b less that along [1 0 −0.02] is made of +0.0335 from spin–orbit coupling in second variation with smearing, +0.0367 from removing the smearing and −0.0055 from the dipolar fields between the atoms (without a sample's shape). Half the change in each element's spin–orbit energy is Hf −0.0077, Ti +0.0079, Fe +0.0285. That splits what two elements cause together equally between them, and would add up to the first part if second order were exact. The shares leave out what removing the smearing adds, so they are at best a rough guide to which element causes the anisotropy.", "Orbital moments are means over a site's atoms, projected on orthogonalised (Löwdin) atomic orbitals, in second variation, and positive where parallel to the atom's spin.", "The dipolar part is summed over the spin density of the run without spin–orbit coupling. It leaves out each atom's field on itself, taking an atom to be all the points that lie nearest to it. With touching spheres as the atoms, it would be −0.005 meV per magnetic atom, in place of −0.006.", "In its projected form, r²SCAN sees the spin density only along the direction that is being tested, so a tilt of the spins away from that direction has no exchange field.", "The finest k-mesh has 1,536 points. The directions' energies are summed on it by tetrahedra, which have no smearing but converge more slowly with the k-mesh. The density, the spin and orbital moments and the elements' shares have a Gaussian smearing of 0.1 eV. The PAW data and the cutoff, of 561 eV, are the defaults of the DFT code."]}, "run_times": {"this_property": ["r²SCAN single point (14 atoms, 192 k-points, spin-polarised): 51 s on 8 vCPUs (Intel Xeon).", "NumPy and SciPy, dipolar sum over the spin density: 4 s on 8 vCPUs (Intel Xeon).", "r²SCAN single point with force-theorem magnetic anisotropy, continued from the converged state, 2 runs (14 atoms, 192 k-points, spin-polarised): 2.9 min and 7.6 min (1,536-point k-mesh for the non-self-consistent bands) on 8 vCPUs (Intel Xeon).", "Together these used 91 vCPU-minutes."]}}